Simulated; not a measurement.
{"formula": "LiHF2", "space_group": "R-3m", "property": "spin–orbit splittings at the band edges", "method": {"name": "r²SCAN with spin–orbit coupling", "program": "dft", "known_error": "In our tests on 11 semiconductors with no atom heavier than tellurium, r²SCAN's split-off energies were typically 5% under the measured ones (in Carrier and Wei, arXiv:cond-mat/0403409), while its gaps are usually too narrow, and its spin splittings have had only one test against measurement (Sakano et al., arXiv:1205.3005)."}, "notes": ["The bands, and so the gap, were made self-consistent with spin–orbit coupling, with no atom moved.", "The crystal has an inversion, which with time reversal keeps every level twofold, so no band's spins are split.", "Coordinates of k are in the reciprocal axes of the conventional cell.", "The remaining notes are on the crystal's structure and ground state.", "The gap of a halide in r²SCAN is typically 25 to 35% too narrow, by our tests."], "values": {"r²SCAN_gap_without_the_coupling_eV": 9.16, "r²SCAN_gap_with_the_coupling_eV": 9.14, "valence_top_at": "zone-boundary point k = (0, 0, 1.5)", "conduction_bottom_at": "Γ", "valence_spin_splitting_meV": 0, "valence_spin_splitting_coefficient_α_eV_Å": 0, "conduction_spin_splitting_meV": 0, "conduction_spin_splitting_coefficient_α_eV_Å": 0}, "structure": {"cell": {"a": 2.959, "c": 13.106}, "sites": [["Li", "3a", 0, 0, 0], ["H", "3b", 0, 0, 0.5], ["F", "6c", 0, 0, 0.4134]], "relaxed_in": "r²SCAN", "starting_structure": "a calculated one from the Materials Project"}, "ground_state": {"method": "r²SCAN", "program": "dft", "energy_above_hull_meV_per_atom": 0, "magnetic_order": "none"}, "notes_on_the_results": {"notes": ["Without the coupling, neither edge is a threefold level that lies clear of the other bands, so no split-off energy is given."]}, "run_times": {"this_property": ["r²SCAN+SOC single point with band energies (4 atoms, 256 k-points, with a search for the band edges over many further k-points): 4 s on 4 vCPUs (AMD EPYC)."]}}